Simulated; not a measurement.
{"formula": "RbRa2BiO5", "space_group": "Immm", "property": "refractive index and optical absorption", "method": {"name": "r²SCAN by independent particles, moved to HSE06's gap, without excitons, local fields, phonons or spin–orbit coupling", "program": "dft", "known_error": "In our tests on 54 crystals with direct gaps over 1.2 eV, it missed the refractive index measured below the gap by 3% on average, while Abbe numbers were about a quarter too high, and absorption near the edge was often only half the measured."}, "notes": ["If p, d or f levels of Bi form a band edge, spin–orbit coupling mixes them, which can brighten a weak or forbidden transition, though not one that parity forbids, and can shrink the spread between polarisations.", "The onsets share the error of HSE06's gap. In our tests on 150 semiconductors to which it gave 1 to 4 eV, HSE06 missed the measured gap by 0.3 eV on average, and was up to about 1 eV too narrow in ionic ones.", "The remaining notes are on the crystal's structure and ground state.", "Nearly all the compounds of Ra from which the hull is built are copies of like elements' compounds, so a missing competing phase is likelier than usual.", "The gap in r²SCAN is typically 20 to 30% too narrow, by our tests."], "values": {"refractive_index_at_long_wavelengths": 2.0, "electronic_permittivity": 3.99, "refractive_index_at_589_nm": 2.08, "refractive_index_at_589_nm_by_polarisation": {"along a": 2.05, "along b": 2.06, "along c": 2.13}, "birefringence_at_long_wavelengths": 0.064, "birefringence_at_589_nm": 0.083, "abbe_number": null, "onset_of_direct_absorption_at_1_per_μm_eV": 3.04, "onset_above_band_gap_eV": 0.4, "onset_of_direct_absorption_at_10_per_μm_eV": 3.48, "direct_absorption_at_589_nm_per_μm": 0, "efficiency_of_an_ideal_solar_cell_0.5_μm_thick_by_direct_absorption_percent": 4.3}, "structure": {"cell": {"a": 4.338, "b": 6.681, "c": 12.476}, "sites": [["Rb", "2a", 0, 0, 0], ["Ra", "4j", 0.5, 0, 0.2758], ["Bi", "2c", 0.5, 0.5, 0], ["O", "2d", 0.5, 0, 0.5], ["O", "8l", 0, 0.2147, 0.375]], "relaxed_in": "r²SCAN", "starting_structure": "a guess, made by putting other elements into another crystal's structure, with its cell estimated from like compounds, by learned potentials and a fit to DFT's volumes"}, "ground_state": {"method": "r²SCAN", "program": "dft", "energy_above_hull_meV_per_atom": 0, "magnetic_order": "none"}, "notes_on_the_results": {"notes": ["Every transition is moved up by 0.87 eV, which makes the least direct gap 2.68 eV, as in HSE06. The band gap in HSE06 is 2.64 eV, and without phonons nothing is absorbed between the two.", "The transition across r²SCAN's least direct gap, at Γ, is forbidden or nearly so: its Kane energy 2|p|²/m is under 0.01 eV. The first transition at that point whose mean Kane energy is 1 eV or more lies 0.61 eV higher.", "Direct absorption that is under 1 per μm, but can still matter in a thick piece, begins at the least direct gap of 2.68 eV.", "Some polarisation reaches 1 per μm at 2.93 eV, and at 3.33 eV all of them do, a spread of 0.40 eV. By axis, it is first reached at 3.33 eV along a, 3.08 eV along b and 2.93 eV along c.", "Up to 10 eV, the mean ε₂, smoothed by 0.1 eV, has peaks of 3.0 at 3.9 eV, 4.9 at 6.2 eV and 3.5 at 9.6 eV.", "The mean index rises by 0.0813 from 656 to 486 nm, for an Abbe number of 13.3, which doesn't count, since the crystal absorbs at or near those wavelengths.", "Sunlight (AM1.5G) offers 4.6 mA/cm² above the band gap of 2.64 eV, of which a film 500 nm thick on a mirror, with no reflection at its front, absorbs 2.0. With only the radiative loss of a perfect absorber with that gap, a film's efficiency would be 4.3%.", "Spin–orbit coupling, which is left out, narrows the band gap by 0.05 eV, but hardly changes the least direct one."]}, "run_times": {"this_property": ["HSE06 single point with band energies (9 atoms, 48 k-points, bands at 3 k-points): 15 s on 16 vCPUs (Intel Xeon).", "r²SCAN single point with independent-particle optics, 2 runs (9 atoms, 120 k-points): 24 s (1 k-point for the optics, 25 empty bands) and 2.6 min (46 empty bands, k·p interpolation between the k-points) on 4 vCPUs.", "Together these used 16 vCPU-minutes."]}}